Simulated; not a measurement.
{"formula": "La3CrN5", "space_group": "I4/mcm", "property": "effective masses", "method": {"name": "r²SCAN without spin–orbit coupling or phonons, as the bare bands' conductivity masses, averaged over each edge's carriers at 300 K", "program": "The DFT code and BoltzTraP2 26.3.1", "known_error": "We have no test on the edges of a gap that may lie between d levels, whose masses depend strongly on the functional."}, "notes": ["A carrier's mass is the harmonic mean over directions.", "The distance to the next band is the least at one k-point, among the states within 0.1 eV of the edge.", "Coordinates of k are in the reciprocal axes of the conventional cell."], "caution": "Some of these results are doubtful; see the notes after them.", "structure": {"cell": {"a": 6.866, "c": 11.27}, "sites": [["La", "4a", 0, 0, 0.25], ["La", "8h", 0.1749, 0.6749, 0], ["Cr", "4b", 0, 0.5, 0.25], ["N", "4c", 0, 0, 0], ["N", "16l", 0.1412, 0.6412, 0.3428]], "relaxed_in": "r²SCAN", "starting_structure": "a calculated one from the Alexandria database"}, "values": {"electron_mass_mₑ": 1.1, "electron_masses_by_direction_mₑ": {"in the ab plane": 0.8, "along c": 2.8}, "electron_density_of_states_mass_mₑ": 1.7, "effective_density_of_conduction_states_at_300_K_per_cm3": 5.4e+19, "conduction_bottom_at": "near k = (0, 0, 0.57)", "distance_to_the_next_conduction_band_eV": 0.34, "hole_mass_mₑ": 0.94, "hole_masses_by_direction_mₑ": {"in the ab plane": 0.68, "along c": 4.0}, "hole_density_of_states_mass_mₑ": 3.3, "effective_density_of_valence_states_at_300_K_per_cm3": 1.5e+20, "valence_top_at": "zone-boundary point k = (0, 0, 1)", "distance_to_the_next_valence_band_eV": 0.0}, "ground_state": {"method": "r²SCAN", "program": "dft", "energy_above_hull_meV_per_atom": 0, "magnetic_order": "none"}, "notes_on_the_results": {"notes": ["Two bands meet at the valence top.", "The gap of these bands, 0.70 eV, is well under HSE06's with spin–orbit coupling, 1.21, but HSE06 can overstate the gaps of such compounds, so either may be the nearer.", "The remaining notes are on the crystal's structure and ground state.", "At its size, the gap in r²SCAN is typically 20 to 40% too narrow, by our tests, and can be under half the real one."]}, "run_times": {"this_property": ["r²SCAN single point with band energies, 2 runs (18 atoms, 5×5×5 k-mesh): 14 s (bands at 2 k-points) and 17 s (bands at 27 k-points) on 4 vCPUs (AMD EPYC).", "r²SCAN single point with band energies, 5 runs (18 atoms, 5×5×5 k-mesh): from 15 s (bands at 150 k-points) to 25 s (bands at 320 k-points) on 16 vCPUs (AMD EPYC), summing to 99 s.", "BoltzTraP2, band interpolation and Boltzmann transport (18 atoms, 5 bands, 653 irreducible k-points): 20 s on 4 vCPUs (Intel Xeon).", "Together these used 30 vCPU-minutes."]}}